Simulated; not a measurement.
{"title": "On amorphous Al₂O₃ with 7.2 F per nm², one Al atom takes 2 OCH₃ in exchange for the surface's halide", "sort": "ligand exchange", "process": "A model of a step in thermal atomic layer etching. Materials and reagents are varied systematically, so this pair needn't be a known or workable etch.", "surface": "amorphous Al₂O₃ with 7.2 F per nm². The reacting atom is one of the top Al atoms, chosen for its bonds to F. It starts with 2 O and 2 F as neighbours, of which 1 F is terminal.", "notation": "Each energy is that of its equation's right side less the left, so it's negative where energy is released. What isn't in square brackets is a gas.", "series": [{"series": "On fluorides and fluorinated surfaces, a metal atom takes 2 OCH₃ in exchange for the surface's halide", "what_changes": "the surface", "here": "amorphous Al₂O₃ with 7.2 F per nm²"}, {"series": "On surfaces of Al₂O₃ that end in a halide, a metal atom takes 2 OCH₃ in exchange for the surface's halide", "what_changes": "the face or the site", "here": "amorphous Al₂O₃ with 7.2 F per nm²"}, {"series": "On amorphous Al₂O₃ with 7.2 F per nm², one Al atom takes 2 of an anionic ligand in exchange for the surface's halide", "what_changes": "the ligand", "here": "OCH₃"}, {"series": "On amorphous Al₂O₃ with 7.2 F per nm², one Al atom takes one OCH₃ after another", "what_changes": "their number", "here": 2}], "method": {"slab": "The slab was cut from a glass that the learned potential PET-MAD-S 1.6 quenched from the melt, and that r²SCAN+rVV10 relaxed to zero stress. Its lower part is held, and carries three split water molecules. That potential placed the water, and annealed the slab, and r²SCAN+rVV10 then chose among several forms. The top's F atoms took the places of the hydroxyls from four split water molecules. A search with that potential then led to a lower form of its top, which DFT confirmed and relaxed. For this record DFT relaxed all but the 52 held atoms of the slab's 103 (Al₃₆H₆O₅₃F₈), in a periodic cell of 10.36 by 10.70 Å at 90° (1.11 nm²) that is 30 Å high.", "dft": "Plane-wave PAW DFT in our DFT code, with a cutoff of 570 eV (around which the plane waves fade out), the Γ point alone, Gaussian smearing of 0.02 eV and a dipole correction. Each gas is one molecule in a box, at the same cutoff. Structures were converged on r²SCAN+rVV10's own forces, to 0.03 eV/Å unless a doubt says otherwise, by our optimiser, in which a learned potential only chooses the next point. Each energy is then a single point with a search for lower electronic states, magnetic ones included. The values in HSE06-D3(BJ), rev-vdW-DF2, RPBE and ωB97M-V are such single points on r²SCAN+rVV10's structures, and not those methods' own minima or saddles. RPBE has no dispersion term, so can put a state that dispersion binds, as it does a large adsorbed molecule, far too high.", "search": "Each changed surface was searched with the potential PET-MAD-S 1.6, learned from r²SCAN without spin, with D3(BJ) added, in 192 to 576 relaxations from random starts, short hot dynamics, ligands placed anew and hops of anions. Only forms in which every ligand is whole and bonded to the reacting atom, and no other metal atom has moved by over 1.6 Å, were counted. Those counts include a deeper search, from new starts and with more moves of anions, for the surface with 2 OCH₃ on its Al atom and 2 F fewer and the surface without its Al atom and 3 F. More starts were then made from these states' forms and their relatives' (with other ligands, or more or fewer, on this slab or a like one), and most were first relaxed and ranked with a second learned potential. Such a start led DFT to the given form of [the surface with 2 OCH₃ on its Al atom and 2 F fewer]. This record's counts and times leave out that ranking, and the starts that weren't kept. Molecules' shapes and spins were searched with the learned potential OrbMol-v2. DFT relaxed the lowest one or few of each, and its own lowest is given. A lower form may exist."}, "known_errors": ["This sort missed our check against the temperatures at which chlorosilanes and TiCl₄ begin to etch fluoride powders, which tests only an order. Over 17 cases, the energy of an atom's whole removal from one flat face in r²SCAN+rVV10 put 28 of 38 like pairs (74%) in the measured order, where the mark was 75% and chance gives 50%. Those cases rest on seven slabs, and no other ligand or sort of surface was tested.", "A search with twice the effort and another seed led DFT to a form of one of the changed surfaces over 0.1 eV lower in 11 of 46 repeated cases (by up to 1.33 eV). Those repeats were made without any deeper search. On halides, slabs with 1.5 to 2.1 times the atoms changed 12 cases' energies by 0.076 eV on average (2.1% of their mean size), and by at most 0.22. VASP, on the same structures and where it found the same total moments, changed 26 cases' energies by 0.035 eV on average (1.3% of their mean size), and by at most 0.18. A finer k-mesh changed 24 cases' energies by 0.007 eV on average (0.2% of their mean size), and by at most 0.08.", "With two or more ligands on the atom, one search alone can miss a far lower form. ", "Molecules and crystals passed our check of the changes between like cases, against measured or tabulated enthalpies, which include the vibrations that these energies lack. r²SCAN+rVV10's mean errors, with their shares of the enthalpies' mean size, were 0.17 eV (5%) for 19 sublimations of halides, 0.10 eV (9%) for 13 gaseous dimers and adducts, 0.31 eV (33%) for 9 gas reactions that each exchange two to four F for Cl (half of it from InF₃ alone) and 0.33 eV (35%) for 4 reactions that form gaseous acetylacetonates. In the first two groups its values mostly lie above the enthalpies. On r²SCAN+rVV10's structures the four shares were 4, 8, 50 and 52% in HSE06-D3(BJ); 11, 10, 39 and 46% in rev-vdW-DF2; 43, 42, 41 and 53% in RPBE; 4, 5, 35 and 24% in ωB97M-V.", "Energies are electronic ones, extrapolated to no smearing, with no zero-point, thermal or entropy terms and no spin–orbit coupling. They hold for this slab and coverage, and the slab's size wasn't varied for this case.", "These are differences between minima. No barrier was calculated, nor any decomposition of the ligands, and each gas is the one written molecule, though some would condense or form larger ones."], "doubts": ["This is one patch of 1.1 nm² of one glass, whose sites differ from each other and from other patches'."], "values": [{"quantity": "energy to take up the last ligand from its acid", "definition": "[the surface with 1 OCH₃ on its Al atom and 1 F fewer] + CH₃OH → [the surface with 2 OCH₃ on its Al atom and 2 F fewer] + HF", "eV": {"r²SCAN+rVV10": 0.4, "HSE06-D3(BJ)": 0.42, "rev-vdW-DF2": 0.15, "RPBE": -0.06, "ωB97M-V": 0.23}, "agreement": "The 4 methods with dispersion agree on the sign, and span 0.27 eV, or 68% of r²SCAN+rVV10's value. RPBE, without dispersion, has the opposite sign to r²SCAN+rVV10."}, {"quantity": "energy for the atom to leave with its ligands", "definition": "[the surface with 2 OCH₃ on its Al atom and 2 F fewer] → [the surface without its Al atom and 3 F] + AlF(OCH₃)₂", "eV": {"r²SCAN+rVV10": 3.85, "HSE06-D3(BJ)": 3.73, "rev-vdW-DF2": 3.42, "RPBE": 2.19, "ωB97M-V": 3.84}, "agreement": "The 4 methods with dispersion agree on the sign, and span 0.43 eV, or 11% of r²SCAN+rVV10's value. RPBE, without dispersion, has the same sign as r²SCAN+rVV10."}, {"quantity": "energy for the atom to leave as its plain halide", "definition": "[the starting surface] → [the surface without its Al atom and 3 F] + AlF₃", "eV": {"r²SCAN+rVV10": 3.32, "HSE06-D3(BJ)": 3.21, "rev-vdW-DF2": 2.76, "RPBE": 1.75, "ωB97M-V": 3.16}, "agreement": "The 4 methods with dispersion agree on the sign, and span 0.56 eV, or 17% of r²SCAN+rVV10's value. RPBE, without dispersion, has the same sign as r²SCAN+rVV10."}, {"quantity": "energy of the whole removal from this site", "definition": "[the starting surface] + 2 CH₃OH → [the surface without its Al atom and 3 F] + AlF(OCH₃)₂ + 2 HF", "eV": {"r²SCAN+rVV10": 4.33, "HSE06-D3(BJ)": 4.16, "rev-vdW-DF2": 3.72, "RPBE": 2.83, "ωB97M-V": 4.12}, "agreement": "The 4 methods with dispersion agree on the sign, and span 0.61 eV, or 14% of r²SCAN+rVV10's value. RPBE, without dispersion, has the same sign as r²SCAN+rVV10."}, {"quantity": "dimerisation energy of the product", "definition": "2 AlF(OCH₃)₂ → (AlF(OCH₃)₂)₂", "eV": {"r²SCAN+rVV10": -3.08, "HSE06-D3(BJ)": -2.96, "rev-vdW-DF2": -2.76, "RPBE": -2.26, "ωB97M-V": -2.99}, "agreement": "The 4 methods with dispersion agree on the sign, and span 0.32 eV, or 10% of r²SCAN+rVV10's value. RPBE, without dispersion, has the same sign as r²SCAN+rVV10."}, {"quantity": "energy to take up the last ligand from another reagent", "definition": "[the surface with 1 OCH₃ on its Al atom and 1 F fewer] + Si(CH₃)₃(OCH₃) → [the surface with 2 OCH₃ on its Al atom and 2 F fewer] + SiF(CH₃)₃", "eV": {"r²SCAN+rVV10": -0.15, "HSE06-D3(BJ)": -0.09, "rev-vdW-DF2": -0.36, "RPBE": -0.68, "ωB97M-V": -0.28}, "agreement": "The 4 methods with dispersion agree on the sign, and span 0.27 eV, or 180% of r²SCAN+rVV10's value. RPBE, without dispersion, has the same sign as r²SCAN+rVV10."}, {"quantity": "energy of the whole removal from this site by that reagent", "definition": "[the starting surface] + 2 Si(CH₃)₃(OCH₃) → [the surface without its Al atom and 3 F] + AlF(OCH₃)₂ + 2 SiF(CH₃)₃", "eV": {"r²SCAN+rVV10": 3.24, "HSE06-D3(BJ)": 3.15, "rev-vdW-DF2": 2.71, "RPBE": 1.59, "ωB97M-V": 3.09}, "agreement": "The 4 methods with dispersion agree on the sign, and span 0.53 eV, or 16% of r²SCAN+rVV10's value. RPBE, without dispersion, has the same sign as r²SCAN+rVV10."}], "notes": ["With 2 OCH₃, the Al atom has moved 2.9 Å from its site."], "states": {"about": "All of these are r²SCAN+rVV10's, unless a key names another method. An atom's number is its place in the cell, and a bonded neighbour is any atom within about 1.3 times the sum of the covalent radii. A slab's gap and edges are those of the whole thin slab at its k-points, surface states and underside included, so they aren't the material's own. Where a molecule has no bound empty level, its LUMO is a state of its box. The dipole is the whole cell's, and is positive where its positive end is on top. Numbers differ from state to state. Positions are those of the reacting atom, its ligands and their bonded neighbours, or of the atoms around a vacancy, with the vacuum along +z.", "each": [{"state": "the starting surface", "formula": "Al₃₆H₆O₅₃F₈", "bonded_neighbours_Å": {"Al84": "F101 1.64, F100 1.75, O86 1.78, O87 1.80"}, "bonds_that_tie_it_to_the_surface_Å": {"Al84": [1.75, 1.78, 1.8]}, "bader_charges_e": {"Al84": 2.6}, "gap_eV": {"r²SCAN+rVV10": 4.63, "HSE06-D3(BJ)": 5.66}, "band_edges_from_the_vacuum_eV": {"r²SCAN+rVV10": {"highest_filled": -8.27, "lowest_empty": -3.63}, "HSE06-D3(BJ)": {"highest_filled": -9.13, "lowest_empty": -3.47}}, "dipole_e_Å": -1.2, "positions_Å": "Al84 7.92 0.13 15.73; O86 7.71 1.89 15.75; O87 6.61 -0.63 14.77; F100 9.49 0.29 14.96; F101 8.12 -0.68 17.14"}, {"state": "the surface with 1 OCH₃ on its Al atom and 1 F fewer", "formula": "Al₃₆CH₉O₅₄F₇", "other_starts_relaxed_by_dft_lie_higher_by_eV": [0.06, 0.06, 0.43], "bonded_neighbours_Å": {"Al84": "F100 1.66, O86 1.83, O87 1.88, O103 1.95, O70 2.02"}, "bonds_that_tie_it_to_the_surface_Å": {"Al84": [1.83, 1.88, 2.02]}, "ligands'_bonds_to_metal_atoms_Å": ["OCH₃: O103–Al63 2.06, O103–Al75 2.04, O103–Al84 1.95"], "rise_from_its_starting_place_Å": -0.34, "bader_charges_e": {"Al84": 2.6, "O103": -1.46, "sum over the ligands": -0.87}, "gap_eV": {"r²SCAN+rVV10": 4.62, "HSE06-D3(BJ)": 5.65}, "dipole_e_Å": -1.19}, {"state": "the surface with 2 OCH₃ on its Al atom and 2 F fewer", "formula": "Al₃₆C₂H₁₂O₅₅F₆", "other_starts_relaxed_by_dft_lie_higher_by_eV": [0.18, 0.18, 0.18, 0.24], "bonded_neighbours_Å": {"Al84": "F100 1.65, O107 1.77, O87 1.78, O102 1.80"}, "bonds_that_tie_it_to_the_surface_Å": {"Al84": [1.78]}, "ligands'_bonds_to_metal_atoms_Å": ["OCH₃: O102–Al73 1.88, O102–Al84 1.80", "OCH₃: O107–Al83 1.88, O107–Al84 1.77"], "rise_from_its_starting_place_Å": 0.72, "bader_charges_e": {"Al84": 2.59, "O102": -1.45, "O107": -1.48, "sum over the ligands": -1.71}, "gap_eV": {"r²SCAN+rVV10": 4.62, "HSE06-D3(BJ)": 5.68}, "band_edges_from_the_vacuum_eV": {"r²SCAN+rVV10": {"highest_filled": -7.15, "lowest_empty": -2.54}, "HSE06-D3(BJ)": {"highest_filled": -8.0, "lowest_empty": -2.32}}, "dipole_e_Å": -0.45, "positions_Å": "Al73 2.95 -2.32 14.77; Al83 6.53 0.80 15.13; Al84 5.53 -1.33 16.45; O87 6.30 -0.96 14.88; F100 6.34 -2.19 17.60; O102 3.91 -2.11 16.38; C103 3.60 -3.04 17.46; H104 2.55 -3.31 17.39; H105 4.22 -3.94 17.37; H106 3.80 -2.55 18.41; O107 5.54 0.42 16.69; C108 5.09 1.37 17.66; H109 4.50 2.14 17.15; H110 4.46 0.87 18.40; H111 5.95 1.82 18.15"}, {"state": "CH₃OH", "formula": "CH₄O", "bonded_neighbours_Å": {"H1": "O2 0.96"}, "bader_charges_e": {"H1": 0.56, "O2": -1.11}}, {"state": "HF", "formula": "HF", "bonded_neighbours_Å": {"H1": "F2 0.92"}, "bader_charges_e": {"H1": 0.72, "F2": -0.72}}, {"state": "the surface without its Al atom and 3 F", "formula": "Al₃₅H₆O₅₃F₅", "other_starts_relaxed_by_dft_lie_higher_by_eV": [0.28, 0.71], "bonded_neighbours_Å": {"O84": "Al82 1.69, Al75 1.70", "Al82": "O74 1.68, O84 1.69, O53 1.78, O85 1.92", "Al72": "O74 1.68, O78 1.76, O70 1.80, O59 1.88", "O85": "Al60 1.76, Al51 1.79, Al82 1.92", "Al63": "O77 1.72, O52 1.79, O66 1.80, O48 1.81", "Al60": "O67 1.76, O85 1.76, O47 1.77, O48 1.79", "Al62": "O80 1.75, O67 1.79, O53 1.79, O69 1.83", "Al51": "O85 1.79, O38 1.80, O64 1.82, O59 1.85"}, "gap_eV": {"r²SCAN+rVV10": 4.07, "HSE06-D3(BJ)": 5.1}, "dipole_e_Å": -1.22, "positions_Å": "Al51 5.98 -0.50 11.75; Al60 8.16 1.92 12.06; Al62 6.11 3.45 13.72; Al63 11.06 1.40 13.57; Al72 7.09 -2.19 13.90; Al82 6.81 0.66 14.44; O84 8.17 1.27 15.23; O85 7.17 0.56 12.56"}, {"state": "AlF(OCH₃)₂", "formula": "AlC₂H₆O₂F", "other_starts_relaxed_by_dft_lie_higher_by_eV": [0.05], "bonded_neighbours_Å": {"Al1": "F2 1.64, O3 1.67, O8 1.67"}, "bader_charges_e": {"Al1": 2.56, "F2": -0.88, "O3": -1.43, "O8": -1.43}, "homo_lumo_gap_eV": {"r²SCAN+rVV10": 5.82, "HSE06-D3(BJ)": 6.63}, "positions_Å": "Al1 7.56 8.55 7.93; F2 6.90 8.56 6.43; O3 7.73 7.08 8.72; C4 8.24 6.74 9.99; H5 8.55 7.62 10.57; H6 7.48 6.20 10.55; H7 9.11 6.09 9.87; O8 8.06 9.97 8.66; C9 8.05 11.33 8.26; H10 7.45 11.91 8.96; H11 9.07 11.72 8.28; H12 7.64 11.46 7.26"}, {"state": "AlF₃", "formula": "AlF₃", "bonded_neighbours_Å": {"Al1": "F4 1.63, F3 1.63, F2 1.63"}, "bader_charges_e": {"Al1": 2.6, "F4": -0.87}}, {"state": "(AlF(OCH₃)₂)₂", "formula": "Al₂C₄H₁₂O₄F₂", "other_starts_relaxed_by_dft_lie_higher_by_eV": [0.07], "bonded_neighbours_Å": {"Al1": "F2 1.65, O3 1.68, O8 1.81, O15 1.82", "Al13": "F14 1.65, O20 1.68, O15 1.81, O8 1.82"}, "bader_charges_e": {"Al1": 2.59, "Al13": 2.59, "F14": -0.88, "O20": -1.43}}, {"state": "Si(CH₃)₃(OCH₃)", "formula": "SiC₄H₁₂O", "bonded_neighbours_Å": {"Si1": "O14 1.65, C6 1.86, C10 1.87, C2 1.87"}, "bader_charges_e": {"Si1": 3.05, "C10": -0.73, "O14": -1.42}}, {"state": "SiF(CH₃)₃", "formula": "SiC₃H₉F", "bonded_neighbours_Å": {"Si1": "F2 1.61, C11 1.86, C3 1.86, C7 1.86"}, "bader_charges_e": {"Si1": 3.06, "F2": -0.88, "C11": -0.75}}]}, "run_times": ["r²SCAN+rVV10 relaxation in our DFT code, with the learned potential PET-MAD choosing the steps, 16 runs (99 to 111 atoms): 34 to 153 s each on 16 vCPUs (AMD EPYC, AMD EPYC 9755, Intel Xeon, Intel Xeon 6975P-C).", "r²SCAN+rVV10 single point in our DFT code, with a search for lower electronic states, 16 runs (99 to 111 atoms): 38 to 147 s each on 16 vCPUs (AMD EPYC, AMD EPYC 9755, Intel Xeon).", "search for low forms with the learned potential PET-MAD and D3(BJ), 7 runs (99 to 111 atoms): 2,028 to 3,803 s each on 16 vCPUs (AMD EPYC).", "search for low forms with the learned potential PET-MAD and D3(BJ) (103 atoms): 2,153 s on 32 vCPUs (Intel Xeon).", "rev-vdW-DF2 single point in our DFT code, with a search for lower electronic states, 5 runs (99 to 111 atoms): 43 to 75 s each on 16 vCPUs (AMD EPYC, AMD EPYC 9755, Intel Xeon).", "RPBE single point in our DFT code, with a search for lower electronic states, 5 runs (99 to 111 atoms): 21 to 43 s each on 16 vCPUs (AMD EPYC, AMD EPYC 9755, Intel Xeon).", "HSE06-D3(BJ) single point in our DFT code, with a search for lower electronic states, 2 runs (99 to 103 atoms): 13 to 14 s each on one H200.", "ωB97M-V single point in our DFT code, with a search for lower electronic states, 2 runs (99 to 103 atoms): 22 to 26 s each on one H200.", "HSE06-D3(BJ) single point in our DFT code, with a search for lower electronic states, 2 runs (99 to 107 atoms): 201 to 328 s each on 16 vCPUs (Intel Xeon).", "ωB97M-V single point in our DFT code, with a search for lower electronic states, 2 runs (99 to 107 atoms): 531 to 584 s each on 16 vCPUs (Intel Xeon).", "HSE06-D3(BJ) single point in our DFT code, with a search for lower electronic states (111 atoms): 16 s on one H100.", "ωB97M-V single point in our DFT code, with a search for lower electronic states (111 atoms): 23 s on one H100.", "search for a molecule's low forms with the learned potential OrbMol-v2, 7 runs (2 to 23 atoms): 9 to 156 s each on 8 vCPUs (AMD EPYC, Intel Xeon).", "r²SCAN+rVV10 relaxation of a molecule in our DFT code, with the learned potential OrbMol-v2 choosing the steps, 9 runs (2 to 24 atoms): 12 to 72 s each on 16 vCPUs (AMD EPYC).", "r²SCAN+rVV10 single point of a molecule in our DFT code, with a search for lower electronic states, 7 runs (2 to 18 atoms): 29 to 86 s each on 8 vCPUs (AMD EPYC).", "rev-vdW-DF2 single point of a molecule in our DFT code, with a search for lower electronic states, 6 runs (2 to 18 atoms): 18 to 58 s each on 8 vCPUs (AMD EPYC).", "RPBE single point of a molecule in our DFT code, with a search for lower electronic states, 6 runs (2 to 18 atoms): 9 to 18 s each on 8 vCPUs (AMD EPYC).", "HSE06-D3(BJ) single point of a molecule in our DFT code, with a search for lower electronic states, 4 runs (2 to 14 atoms): 19 to 38 s each on 8 vCPUs (AMD EPYC).", "ωB97M-V single point of a molecule in our DFT code, with a search for lower electronic states, 3 runs (2 to 6 atoms): 63 to 80 s each on 8 vCPUs (AMD EPYC).", "HSE06-D3(BJ) single point of a molecule in our DFT code, with a search for lower electronic states, 3 runs (12 to 24 atoms): 10 to 11 s each on one H200.", "ωB97M-V single point of a molecule in our DFT code, with a search for lower electronic states, 4 runs (12 to 24 atoms): 18 to 24 s each on one H200.", "r²SCAN+rVV10 single point of a molecule in our DFT code, with a search for lower electronic states, 2 runs (24 atoms): 41 to 112 s each on 16 vCPUs (AMD EPYC, Intel Xeon).", "rev-vdW-DF2 single point of a molecule in our DFT code, with a search for lower electronic states (24 atoms): 36 s on 16 vCPUs (AMD EPYC).", "RPBE single point of a molecule in our DFT code, with a search for lower electronic states (24 atoms): 25 s on 16 vCPUs (Intel Xeon).", "a run of our DFT code that needed more memory (14 atoms): 55 s on 8 vCPUs (AMD EPYC)."]}